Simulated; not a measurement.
{"formula": "GeS", "space_group": "I4/m", "property": "band gap", "method": {"name": "HSE06, without phonons or spin–orbit coupling, but for the values that name the coupling", "program": "dft", "known_error": "In our tests on 150 semiconductors to which it gave 1 to 4 eV, HSE06 missed the measured gap by 0.3 eV on average, and was up to about 1 eV too narrow in ionic ones."}, "notes": ["HSE06's band edges were sought on its k-mesh, at points where the ground state's bands lie at or near their edges, and where its own levels pointed to a narrower gap. So a place that symmetry doesn't fix is usually taken from those bands, and is only rough.", "Coordinates of k are in the reciprocal axes of the conventional cell."], "structure": {"cell": {"a": 10.664, "c": 3.462}, "sites": [["Ge", "8h", 0.1127, 0.2171, 0], ["S", "8h", 0.1379, 0.6625, 0]], "relaxed_in": "r²SCAN+rVV10", "starting_structure": "a calculated one from the Alexandria database"}, "values": {"band_gap_eV": 1.87, "gap_type": "indirect", "valence_top_at": "near k = (0.23, 0.16, 0.05)", "conduction_bottom_at": "near k = (0.41, 0.17, 0.37)", "least_direct_gap_eV": 2.24, "least_direct_gap_at": "near k = (0.42, 0.07, 0.33)", "band_gap_with_spin_orbit_eV": 1.86}, "measured": ["Measured on GeS (orthorhombic): band gap 1.6 eV (indirect).", "Measured on GeS (B16, Pnma): band gap 1.77 eV.", "Measured on GeS (Pnma): band gap 1.65 eV.", "Measured on GeS (Pnma): smallest direct gap 1.6 eV (single crystal, room-temperature absorption)."], "ground_state": {"method": "r²SCAN+rVV10", "program": "dft", "energy_above_hull_meV_per_atom": 120, "band_gap_eV": 1.42, "magnetic_order": "none"}, "notes_on_the_results": {"notes": ["The gap with spin–orbit coupling is HSE06's, less the 0.01 eV that the coupling takes from the gap in r²SCAN on this structure.", "The remaining notes are on the crystal's structure and ground state.", "Another structure of this formula, a measured one (COD 2107064) in space group Pnma, whose strongest bonds, judged by their lengths, form layers, lies 100 meV per atom below the crystal."]}, "run_times": {"this_property": ["HSE06 single point with band energies (8 atoms, 81 k-points, bands at 9 k-points): 14 s on 16 vCPUs (AMD EPYC).", "r²SCAN single point, 2 runs (8 atoms): 7 s (81 k-points) and 12 s (192 k-points) on 4 vCPUs (Intel Xeon).", "r²SCAN single point with band energies, 4 runs (8 atoms, 81 k-points): from 11 s (bands at 25 k-points) to 21 s (bands at 69 k-points) on 4 vCPUs (Intel Xeon), summing to 63 s.", "r²SCAN+SOC single point with band energies (8 atoms, 81 k-points, with a search for the band edges over many further k-points): 8 s on 16 vCPUs (AMD EPYC).", "Together these used 11 vCPU-minutes.", "Of these, the runs added for a study of the band edges with spin–orbit coupling (methods run: r²SCAN, r²SCAN+SOC) used 7.6 vCPU-minutes.", "A calculation may also rest on runs that weren't added for it."]}}